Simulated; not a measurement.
{"series": "Permittivity and gap: a (100) superlattice of rutile TiO₂ and another oxide, with 2 and 1 planes of cations in turn, stress-free", "what_changes": "that oxide", "about": "These values are gathered from the members' own records, and the series may have further members that aren't given here. A pair of members is compared in the methods that have both. The methods disagree on it if two put it in opposite orders, each by more than any stated margin, and it's otherwise too close to tell if one is within that margin. Signs are counted likewise. A percentage is null where the mean size is within the margin. Agreement between methods doesn't show that they're right.", "quantities": [{"quantity": "1000 over the static permittivity normal to the layers", "methods_and_checks": ["DFT in VASP at 0 K, in small ordered cells, from structures that the learned potential PET-MAD proposed. Each functional has its own relaxations. A ferroelectric cell's permittivity is that of one frozen domain. So a dopant or strain that makes it more polar can lower it here, and yet raise it at room temperature, by bringing the Curie point nearer. No such permittivity has a check against measurements. Of the checks against measurements that bear on such cells, r²SCAN+rVV10 passed 1 and missed 2, as the members' records say. None was of a superlattice. Undoped rutile TiO₂ is much too soft here. Its permittivity in r²SCAN+rVV10 is about 270 along a and 440 along c, against a measured 90 and 167 at room temperature, and 115 and 251 at 4 K (Samara and Peercy). So it probably turns polar too readily with strain or dopants. In PBEsol even the stress-free crystal distorts, by its vibration at (½, ½, ¼), which the real one doesn't."], "members": [{"member": "GeO₂", "r²SCAN+rVV10": 27.6, "PBEsol": 25.0, "LDA": 28.5}, {"member": "HfO₂", "note": "By formal charges, its ions' shifts give a polarisation in µC/cm² of 19.3 in r²SCAN+rVV10, 23.3 in PBEsol and 17.2 in the LDA. Its own record lists a doubt.", "r²SCAN+rVV10": 19.6, "PBEsol": 19.7, "LDA": 18.8}, {"member": "SiO₂", "r²SCAN+rVV10": 31.7, "PBEsol": 31.0, "LDA": 33.5}, {"member": "SnO₂", "note": "By formal charges, its ions' shifts give a polarisation in µC/cm² of 10.5 in r²SCAN+rVV10, 16 in PBEsol and 6.6 in the LDA. Its own record lists a doubt.", "r²SCAN+rVV10": 32.7, "PBEsol": 32.1, "LDA": 31.9}, {"member": "ZrO₂", "note": "By formal charges, its ions' shifts give a polarisation in µC/cm² of 21.4 in r²SCAN+rVV10, 24.7 in PBEsol and 19 in the LDA. Its own record lists a doubt.", "r²SCAN+rVV10": 16.9, "PBEsol": 17.1, "LDA": 17.0}], "agreement": {"margin": 0.5, "all methods": {"on_each_member's_sign": {"agree": 5, "disagree": 0}, "on_each_pair's_order": {"agree": 9, "disagree": 1}}, "PBEsol against r²SCAN+rVV10": {"on_each_member's_sign": {"agree": 5, "disagree": 0}, "on_each_pair's_order": {"agree": 10, "disagree": 0}, "mean_difference": -0.72, "mean_absolute_difference_as_percent_of_the_mean_size": 3.3, "mean_absolute_difference_in_changes_between_members_as_percent_of_their_mean_size": 14.6}, "LDA against r²SCAN+rVV10": {"on_each_member's_sign": {"agree": 5, "disagree": 0}, "on_each_pair's_order": {"agree": 9, "disagree": 1}, "mean_difference": 0.24, "mean_absolute_difference_as_percent_of_the_mean_size": 3.4, "mean_absolute_difference_in_changes_between_members_as_percent_of_their_mean_size": 15.8}}}, {"quantity": "1000 over the mean static permittivity", "methods_and_checks": ["DFT in VASP at 0 K, in small ordered cells, from structures that the learned potential PET-MAD proposed. Each functional has its own relaxations. A ferroelectric cell's permittivity is that of one frozen domain. So a dopant or strain that makes it more polar can lower it here, and yet raise it at room temperature, by bringing the Curie point nearer. No such permittivity has a check against measurements. Of the checks against measurements that bear on such cells, r²SCAN+rVV10 passed 1 and missed 2, as the members' records say. None was of a superlattice. Undoped rutile TiO₂ is much too soft here. Its permittivity in r²SCAN+rVV10 is about 270 along a and 440 along c, against a measured 90 and 167 at room temperature, and 115 and 251 at 4 K (Samara and Peercy). So it probably turns polar too readily with strain or dopants. In PBEsol even the stress-free crystal distorts, by its vibration at (½, ½, ¼), which the real one doesn't."], "members": [{"member": "GeO₂", "r²SCAN+rVV10": 14.7, "PBEsol": 10.8, "LDA": 15.3}, {"member": "HfO₂", "note": "By formal charges, its ions' shifts give a polarisation in µC/cm² of 19.3 in r²SCAN+rVV10, 23.3 in PBEsol and 17.2 in the LDA. Its own record lists a doubt.", "r²SCAN+rVV10": 17.0, "PBEsol": 19.0, "LDA": 15.1}, {"member": "SiO₂", "r²SCAN+rVV10": 20.5, "PBEsol": 17.3, "LDA": 20.1}, {"member": "SnO₂", "note": "By formal charges, its ions' shifts give a polarisation in µC/cm² of 10.5 in r²SCAN+rVV10, 16 in PBEsol and 6.6 in the LDA. Its own record lists a doubt.", "r²SCAN+rVV10": 11.2, "PBEsol": 18.9, "LDA": 4.9}, {"member": "ZrO₂", "note": "By formal charges, its ions' shifts give a polarisation in µC/cm² of 21.4 in r²SCAN+rVV10, 24.7 in PBEsol and 19 in the LDA. Its own record lists a doubt.", "r²SCAN+rVV10": 16.2, "PBEsol": 17.3, "LDA": 15.1}], "agreement": {"margin": 0.4, "all methods": {"on_each_member's_sign": {"agree": 5, "disagree": 0}, "on_each_pair's_order": {"agree": 1, "disagree": 4, "too_close_to_tell": 5}}, "PBEsol against r²SCAN+rVV10": {"on_each_member's_sign": {"agree": 5, "disagree": 0}, "on_each_pair's_order": {"agree": 4, "disagree": 4, "too_close_to_tell": 2}, "mean_difference": 0.74, "mean_absolute_difference_as_percent_of_the_mean_size": 22.5, "mean_absolute_difference_in_changes_between_members_as_percent_of_their_mean_size": 135.9}, "LDA against r²SCAN+rVV10": {"on_each_member's_sign": {"agree": 5, "disagree": 0}, "on_each_pair's_order": {"agree": 7, "disagree": 0, "too_close_to_tell": 3}, "mean_difference": -1.82, "mean_absolute_difference_as_percent_of_the_mean_size": 12.9, "mean_absolute_difference_in_changes_between_members_as_percent_of_their_mean_size": 73.2}}}, {"quantity": "the permittivity between fields of ±1 MV/cm normal to the layers", "methods_and_checks": ["DFT in VASP at 0 K, in small ordered cells, from structures that the learned potential PET-MAD proposed. Each functional has its own relaxations. Of the checks against measurements that bear on such cells, r²SCAN+rVV10 passed none and missed 1, as the members' records say. None was of a superlattice."], "members": [{"member": "GeO₂", "r²SCAN+rVV10": 36.0, "PBEsol": 39.7, "LDA": 34.9}, {"member": "HfO₂", "note": "Its own record lists a doubt.", "r²SCAN+rVV10": 50.7, "PBEsol": 50.4, "LDA": 52.8}, {"member": "SiO₂", "r²SCAN+rVV10": 31.5, "PBEsol": 32.1, "LDA": 29.8}, {"member": "SnO₂", "note": "Its own record lists a doubt.", "r²SCAN+rVV10": 30.5, "PBEsol": 31.2, "LDA": 31.3}, {"member": "ZrO₂", "note": "Its own record lists a doubt.", "r²SCAN+rVV10": 58.6, "PBEsol": 58.6, "LDA": 58.5}], "agreement": {"margin": 1.8, "all methods": {"on_each_member's_sign": {"agree": 5, "disagree": 0}, "on_each_pair's_order": {"agree": 9, "disagree": 0, "too_close_to_tell": 1}}, "PBEsol against r²SCAN+rVV10": {"on_each_member's_sign": {"agree": 5, "disagree": 0}, "on_each_pair's_order": {"agree": 9, "disagree": 0, "too_close_to_tell": 1}, "mean_difference": 0.94, "mean_absolute_difference_as_percent_of_the_mean_size": 2.6, "mean_absolute_difference_in_changes_between_members_as_percent_of_their_mean_size": 11.5}, "LDA against r²SCAN+rVV10": {"on_each_member's_sign": {"agree": 5, "disagree": 0}, "on_each_pair's_order": {"agree": 9, "disagree": 0, "too_close_to_tell": 1}, "mean_difference": 0.0, "mean_absolute_difference_as_percent_of_the_mean_size": 2.8, "mean_absolute_difference_in_changes_between_members_as_percent_of_their_mean_size": 12.6}}}, {"quantity": "the gap, in eV", "methods_and_checks": ["DFT in VASP at 0 K, in small ordered cells, from structures that the learned potential PET-MAD proposed. Each functional has its own relaxations, but for the hybrids and any G₀W₀, which are on the r²SCAN+rVV10 structures. Of the checks against measurements that bear on such cells, HSE06 passed 1 and missed none, as the members' records say. None was of a superlattice."], "members": [{"member": "GeO₂", "r²SCAN+rVV10": 2.06, "PBEsol": 1.65, "LDA": 1.64, "HSE06": 3.28, "dielectric-dependent hybrid": 3.11}, {"member": "HfO₂", "note": "Its own record lists a doubt.", "r²SCAN+rVV10": 2.59, "PBEsol": 2.24, "LDA": 2.18, "HSE06": 3.78, "dielectric-dependent hybrid": 3.63}, {"member": "SiO₂", "r²SCAN+rVV10": 2.07, "PBEsol": 1.7, "LDA": 1.65, "HSE06": 3.29, "dielectric-dependent hybrid": 3.2}, {"member": "SnO₂", "note": "Its own record lists a doubt.", "r²SCAN+rVV10": 2.37, "PBEsol": 2.07, "LDA": 1.92, "HSE06": 3.6, "dielectric-dependent hybrid": 3.46}, {"member": "ZrO₂", "note": "Its own record lists a doubt.", "r²SCAN+rVV10": 2.58, "PBEsol": 2.22, "LDA": 2.16, "HSE06": 3.76, "dielectric-dependent hybrid": 3.59}], "agreement": {"margin": 0.02, "all methods": {"on_each_member's_sign": {"agree": 5, "disagree": 0}, "on_each_pair's_order": {"agree": 8, "disagree": 0, "too_close_to_tell": 2}}, "PBEsol against r²SCAN+rVV10": {"on_each_member's_sign": {"agree": 5, "disagree": 0}, "on_each_pair's_order": {"agree": 8, "disagree": 0, "too_close_to_tell": 2}, "mean_difference": -0.358, "mean_absolute_difference_as_percent_of_the_mean_size": 15.3, "mean_absolute_difference_in_changes_between_members_as_percent_of_their_mean_size": 15.3}, "LDA against r²SCAN+rVV10": {"on_each_member's_sign": {"agree": 5, "disagree": 0}, "on_each_pair's_order": {"agree": 8, "disagree": 0, "too_close_to_tell": 2}, "mean_difference": -0.424, "mean_absolute_difference_as_percent_of_the_mean_size": 18.2, "mean_absolute_difference_in_changes_between_members_as_percent_of_their_mean_size": 5.1}, "HSE06 against r²SCAN+rVV10": {"on_each_member's_sign": {"agree": 5, "disagree": 0}, "on_each_pair's_order": {"agree": 8, "disagree": 0, "too_close_to_tell": 2}, "mean_difference": 1.21, "mean_absolute_difference_as_percent_of_the_mean_size": 51.8, "mean_absolute_difference_in_changes_between_members_as_percent_of_their_mean_size": 8.3}, "dielectric-dependent hybrid against r²SCAN+rVV10": {"on_each_member's_sign": {"agree": 5, "disagree": 0}, "on_each_pair's_order": {"agree": 8, "disagree": 0, "too_close_to_tell": 2}, "mean_difference": 1.06, "mean_absolute_difference_as_percent_of_the_mean_size": 45.6, "mean_absolute_difference_in_changes_between_members_as_percent_of_their_mean_size": 18.5}}}]}